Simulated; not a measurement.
{"material": "amorphous SiO₂/largely crystalline HfO₂ with an oxide layer of 75% Dy and 25% Zr", "family": "dipole layers between amorphous silica and largely crystalline hafnia", "design": {"dopant": "Dy", "codopant": "Zr", "share": 25}, "added_cations_1e14_per_cm2": {"Dy": 5.44, "Zr": 1.81}, "method": "Learned potentials made this structure. NEP89 quenched the two films, and PET-MAD relaxed them, and then, with every mass set to 25 u, melted the middle of the stack at 5000 K, held it at 3200 K for 4.5 ps, cooled it to 1400 K in 9 ps and then to 100 K, and relaxed it. r²SCAN in our DFT code at 500 eV (PAW, Γ point, dipole correction) then relaxed it for up to 12 steps, towards 0.12 eV/Å. Atoms tagged 0 stayed where the potentials put them, and those tagged 2 moved as one body. The undoped stacks' and crystalline oxides' values were calculated beforehand in our DFT code, with the same PAW files. A threshold shift is the vacuum step of a blank, which is the same stack with a layer of HfO₂, less this stack's. The learned potential is poor for open 4f shells, so it melted Y in place of Dy, and only the DFT relaxation tells the two apart. There Dy is trivalent, with its 4f electrons held in the core, so their levels are left out of the gap.", "check_against_measurements": "This method missed its check: for six elements, differences between mean shifts were 0.32 V off, where 0.25 was allowed and predicting no change gives 0.44. That supports a large change's direction, and not its size. The other quantities are unchecked. Measured with Dy alone, in other stacks: about −0.25 V from a 1 nm cap, of which an unknown share reached the interface (Van Elshocht et al., Journal of Vacuum Science and Technology B 27, 209, 2009). No measured shift was compared for Zr.", "limits": "There is no silicon channel, gate metal or fixed charge, and the layer was put at the interface by hand. The potentials have no explicit long-range electrostatics. PET-MAD's energies favour large dipoles more than r²SCAN's do, so it probably exaggerates differences between layers. The slab's free faces can set its gap. The melt's height is fixed by an assumed volume for each oxide, which the added thickness mostly repeats.", "note": "This is one small glass. Its step scatters from glass to glass by 0.6 to 1.2 V, depending on the layer, so only the mean of many is a prediction. A state's shares are as our DFT code divides it among the atoms, and another division would give other shares.", "caution": "Some of these results are doubtful; see the notes after them.", "zero_of_the_shifts": "The blank only adds HfO₂ to HfO₂, which should shift nothing, yet its vacuum step lies 0.26 ± 0.05 V from that of the stack with no layer, for an unknown cause. So the zero of these shifts is unsure by about that much, and those from the blank were mostly more negative than the measured ones.", "threshold_shift_of_all_cells_V": {"mean": -0.361, "standard_error": 0.074, "cells": 127, "mean_from_the_stack_with_no_layer": -0.1}, "r2SCAN": {"vacuum_step_hafnia_less_silica_eV": -2.267, "slab_gap_eV": 3.939, "highest_filled_state_shares": {"O": 0.95, "Si": 0.03, "Hf": 0.0, "Dy": 0.02, "Zr": 0.0}, "lowest_empty_state_shares": {"O": 0.4, "Si": 0.0, "Hf": 0.6, "Dy": 0.0, "Zr": 0.0}, "threshold_shift_V": 0.644, "largest_force_left_eV_per_angstrom": 0.107, "dopants": {"Dy": {"effective_coordination_number": 5.28, "oxygen_bond_angstrom": 2.258, "share_of_its_oxygens_on_Si": 0.5, "share_of_its_oxygens_on_Hf": 0.54}, "Zr": {"effective_coordination_number": 4.04, "oxygen_bond_angstrom": 2.002, "share_of_its_oxygens_on_Si": 0.38, "share_of_its_oxygens_on_Hf": 0.5}}, "Si_O_Si_bridges": 40, "oxygens_on_one_Si": 16, "O_O_bonds": 0}, "structure_from_the_learned_potentials": {"cell_angstrom": [10.5, 10.5, 29.0], "elements": "O Si O Si O O O Si Si Si Si O O O O O O O Si O O O O O O O O Si Si O O O Si Si Si Si O O O O O Si O Si Si O O Si O O O Si Si Si O O Si O O O O O O O O O O Si Si O O Si O O O O Hf O Hf O Hf O O O O O O O Hf O O O O Hf O Hf Hf Hf Hf Hf O O O O O O O O Hf Hf O O O O O O O O Hf Hf O O Hf O Hf O O Hf O Hf O Hf O O Hf O Hf O Hf Hf O Hf O O O Dy Dy O O Dy O Dy O O O O Dy Zr Zr O O O O Dy O", "tags": "111000110111011110001100110111010010110011110001111000000001000001000001122112111111121221121221221122221211112111222112122222222112112122121122111111111111111111111", "positions_angstrom": [[1.001, 6.752, 13.916], [9.654, 4.568, 15.843], [6.838, 2.522, 9.851], [8.991, 2.382, 6.214], [5.299, 9.043, 7.114], [9.316, 6.219, 5.128], [10.117, 4.523, 18.259], [8.596, 0.286, 11.193], [4.609, 7.704, 7.696], [2.13, 4.015, 11.463], [3.005, 9.101, 15.477], [1.439, 9.989, 9.368], [9.418, 9.768, 7.476], [10.137, 10.39, 11.543], [8.442, 3.997, 11.425], [2.571, 5.43, 12.155], [4.316, 5.233, 9.417], [3.86, 3.095, 8.002], [1.38, 1.75, 6.573], [6.755, 5.609, 5.121], [2.706, 3.013, 12.701], [4.944, 7.654, 9.282], [10.026, 8.776, 5.127], [5.055, 3.831, 5.862], [7.953, 1.52, 12.05], [8.755, 0.806, 9.657], [8.08, 2.36, 7.568], [5.473, 6.227, 9.96], [9.744, 4.843, 11.105], [9.614, 5.327, 9.552], [10.437, 7.407, 7.326], [7.562, 9.55, 11.332], [5.292, 5.45, 5.794], [2.692, 6.386, 6.145], [2.513, 0.689, 9.206], [8.342, 5.941, 8.754], [6.05, 3.462, 12.167], [6.93, 5.642, 9.528], [0.071, 2.704, 6.487], [8.96, 0.892, 5.51], [2.216, 4.035, 9.82], [0.608, 9.425, 10.624], [0.491, 3.914, 11.591], [9.945, 6.447, 13.54], [9.948, 10.167, 5.978], [8.339, 5.241, 7.313], [8.464, 3.611, 5.295], [7.566, 1.508, 8.824], [1.7, 8.891, 11.642], [8.796, 7.447, 13.969], [2.391, 9.587, 14.094], [4.161, 2.634, 6.48], [5.199, 0.071, 7.628], [8.218, 5.172, 5.694], [0.951, 0.298, 5.975], [2.693, 2.35, 5.808], [10.4, 7.28, 5.695], [2.547, 5.174, 7.238], [3.906, 0.121, 8.607], [10.152, 8.4, 9.832], [8.208, 7.57, 8.595], [5.4, 6.366, 7.161], [3.919, 6.022, 5.111], [6.625, 0.3, 8.336], [1.715, 1.569, 8.137], [2.766, 1.366, 10.607], [4.995, 1.237, 6.502], [9.597, 8.398, 8.326], [3.162, 4.442, 8.566], [3.12, 7.67, 7.039], [1.366, 6.71, 5.294], [7.293, 2.888, 11.379], [6.254, 6.311, 16.419], [1.694, 9.715, 23.885], [1.695, 6.217, 23.889], [7.197, 9.864, 16.507], [4.343, 1.071, 19.688], [1.692, 2.714, 23.885], [4.175, 6.026, 16.221], [10.366, 6.236, 20.162], [9.5, 0.856, 19.713], [9.806, 4.9, 14.204], [10.26, 2.739, 20.192], [5.146, 8.015, 18.223], [2.186, 5.827, 16.573], [4.099, 4.467, 21.875], [6.063, 2.109, 15.619], [9.348, 4.473, 21.874], [2.845, 7.966, 23.46], [4.983, 6.213, 20.163], [10.325, 8.02, 18.176], [9.352, 7.965, 21.876], [5.714, 0.986, 18.237], [2.841, 0.965, 23.458], [6.62, 0.968, 22.072], [8.997, 4.606, 19.839], [0.259, 9.715, 22.355], [5.51, 6.217, 22.36], [3.932, 8.132, 19.794], [6.391, 6.176, 18.529], [9.345, 0.972, 21.873], [1.374, 4.467, 22.071], [9.385, 9.719, 23.823], [9.383, 2.72, 23.825], [7.82, 6.285, 20.084], [9.387, 6.217, 23.831], [3.097, 2.438, 18.933], [6.435, 8.884, 14.19], [9.07, 7.933, 19.758], [3.865, 4.305, 19.669], [6.624, 4.468, 22.069], [7.276, 4.285, 18.659], [4.209, 10.034, 16.075], [3.928, 4.697, 14.855], [4.095, 0.966, 21.875], [6.946, 6.216, 23.888], [4.136, 9.718, 23.833], [8.381, 1.692, 18.312], [6.56, 9.606, 18.384], [8.091, 0.967, 23.457], [5.362, 9.7, 20.232], [4.136, 6.214, 23.828], [8.095, 7.966, 23.459], [1.379, 7.966, 22.069], [2.841, 4.464, 23.459], [6.943, 2.719, 23.886], [6.626, 7.965, 22.071], [5.506, 2.718, 22.359], [6.945, 9.716, 23.886], [5.791, 0.112, 15.13], [0.074, 9.597, 20.247], [5.507, 9.716, 22.36], [0.483, 0.781, 18.301], [2.981, 9.989, 19.431], [0.256, 2.717, 22.356], [4.7, 4.926, 17.95], [8.093, 4.467, 23.459], [1.37, 0.966, 22.068], [1.308, 9.421, 18.441], [0.258, 6.218, 22.359], [5.239, 2.805, 20.296], [0.856, 6.193, 18.03], [4.101, 7.972, 21.878], [4.133, 2.716, 23.828], [4.812, 0.921, 13.57], [2.808, 7.536, 12.781], [3.044, 0.35, 12.435], [1.897, 9.032, 16.628], [2.248, 7.522, 18.989], [1.732, 4.681, 14.363], [8.083, 9.81, 19.691], [7.846, 7.742, 15.827], [4.409, 9.081, 12.118], [7.689, 7.792, 18.149], [2.052, 4.79, 19.116], [9.811, 6.223, 11.939], [1.084, 2.924, 18.159], [6.213, 8.446, 12.247], [7.082, 2.708, 17.312], [0.54, 3.642, 16.01], [5.587, 6.625, 11.54], [3.699, 7.639, 15.077], [9.695, 6.097, 16.448], [4.896, 3.049, 13.773], [8.332, 3.696, 16.127]]}, "structure_after_r2SCAN": {"cell_angstrom": [10.5, 10.5, 29.0], "elements": "O Si O Si O O O Si Si Si Si O O O O O O O Si O O O O O O O O Si Si O O O Si Si Si Si O O O O O Si O Si Si O O Si O O O Si Si Si O O Si O O O O O O O O O O Si Si O O Si O O O O Hf O Hf O Hf O O O O O O O Hf O O O O Hf O Hf Hf Hf Hf Hf O O O O O O O O Hf Hf O O O O O O O O Hf Hf O O Hf O Hf O O Hf O Hf O Hf O O Hf O Hf O Hf Hf O Hf O O O Dy Dy O O Dy O Dy O O O O Dy Zr Zr O O O O Dy O", "tags": "111000110111011110001100110111010010110011110001111000000001000001000001122112111111121221121221221122221211112111222112122222222112112122121122111111111111111111111", "positions_angstrom": [[0.699, 6.675, 13.812], [9.262, 4.718, 15.911], [6.804, 2.481, 9.904], [8.991, 2.382, 6.214], [5.299, 9.043, 7.114], [9.316, 6.219, 5.128], [9.586, 4.705, 18.332], [8.543, 0.242, 11.227], [4.609, 7.704, 7.696], [2.123, 4.24, 11.426], [2.671, 9.295, 15.577], [1.475, 10.062, 9.492], [9.418, 9.768, 7.476], [10.089, 10.361, 11.583], [8.515, 3.837, 11.397], [2.701, 5.612, 12.05], [4.325, 5.194, 9.448], [3.86, 3.095, 8.002], [1.38, 1.75, 6.573], [6.755, 5.609, 5.121], [2.559, 3.186, 12.66], [4.929, 7.627, 9.286], [10.026, 8.776, 5.127], [5.055, 3.831, 5.862], [7.894, 1.453, 12.108], [8.715, 0.778, 9.697], [8.08, 2.36, 7.568], [5.484, 6.214, 9.965], [9.604, 4.954, 11.152], [9.613, 5.379, 9.59], [10.437, 7.407, 7.326], [7.524, 9.492, 11.397], [5.292, 5.45, 5.794], [2.692, 6.386, 6.145], [2.547, 0.745, 9.224], [8.342, 5.941, 8.754], [6.084, 3.455, 12.292], [6.932, 5.613, 9.519], [0.071, 2.704, 6.487], [8.96, 0.892, 5.51], [2.136, 4.101, 9.801], [0.584, 9.43, 10.66], [0.491, 4.318, 11.774], [9.58, 6.529, 13.574], [9.948, 10.167, 5.978], [8.339, 5.241, 7.313], [8.464, 3.611, 5.295], [7.555, 1.512, 8.836], [1.646, 8.861, 11.692], [8.488, 7.577, 14.053], [2.177, 9.761, 14.136], [4.161, 2.634, 6.48], [5.199, 0.071, 7.628], [8.218, 5.172, 5.694], [0.951, 0.298, 5.975], [2.693, 2.35, 5.808], [10.4, 7.28, 5.695], [2.547, 5.174, 7.238], [3.906, 0.121, 8.607], [10.181, 8.408, 9.817], [8.208, 7.57, 8.595], [5.4, 6.366, 7.161], [3.919, 6.022, 5.111], [6.625, 0.3, 8.336], [1.715, 1.569, 8.137], [2.877, 1.447, 10.601], [4.995, 1.237, 6.502], [9.597, 8.398, 8.326], [3.162, 4.442, 8.566], [3.12, 7.67, 7.039], [1.366, 6.71, 5.294], [7.266, 2.831, 11.439], [5.774, 6.468, 16.517], [1.038, 9.908, 23.992], [1.04, 6.41, 23.997], [6.806, 10.036, 16.633], [3.796, 1.261, 19.762], [1.037, 2.908, 23.993], [3.673, 6.082, 16.295], [9.79, 6.426, 20.262], [8.94, 1.034, 19.812], [9.392, 4.997, 14.256], [9.672, 2.932, 20.303], [4.602, 8.19, 18.333], [1.767, 6.088, 16.814], [3.444, 4.66, 21.983], [5.668, 2.261, 15.666], [8.693, 4.666, 21.982], [2.189, 8.159, 23.568], [4.395, 6.395, 20.27], [9.779, 8.219, 18.226], [8.697, 8.158, 21.984], [5.198, 1.182, 18.344], [2.186, 1.158, 23.566], [5.964, 1.161, 22.18], [8.458, 4.786, 19.913], [-0.397, 9.908, 22.463], [4.854, 6.41, 22.468], [3.373, 8.328, 19.89], [5.844, 6.358, 18.63], [8.69, 1.165, 21.98], [0.718, 4.66, 22.178], [8.73, 9.912, 23.931], [8.728, 2.912, 23.933], [7.26, 6.465, 20.176], [8.731, 6.41, 23.939], [2.562, 2.625, 18.987], [6.201, 8.977, 14.317], [8.517, 8.125, 19.834], [3.306, 4.486, 19.771], [5.968, 4.661, 22.177], [6.762, 4.473, 18.721], [3.94, 10.168, 16.13], [3.413, 4.757, 14.9], [3.44, 1.16, 21.983], [6.291, 6.41, 23.996], [3.481, 9.911, 23.941], [7.872, 1.884, 18.399], [6.004, 9.784, 18.444], [7.435, 1.16, 23.565], [4.787, 9.889, 20.334], [3.481, 6.407, 23.936], [7.44, 8.159, 23.567], [0.723, 8.159, 22.177], [2.186, 4.658, 23.567], [6.287, 2.912, 23.994], [5.971, 8.158, 22.179], [4.85, 2.911, 22.467], [6.289, 9.908, 23.994], [5.509, 0.238, 15.158], [-0.507, 9.77, 20.347], [4.851, 9.909, 22.468], [-0.062, 0.966, 18.43], [2.425, 10.189, 19.521], [-0.399, 2.91, 22.464], [4.18, 5.076, 18.058], [7.438, 4.66, 23.566], [0.715, 1.159, 22.176], [0.769, 9.615, 18.502], [-0.397, 6.411, 22.467], [4.65, 2.991, 20.416], [0.351, 6.378, 18.154], [3.446, 8.165, 21.986], [3.477, 2.909, 23.935], [4.608, 1.061, 13.568], [2.645, 7.564, 12.973], [3.029, 0.255, 12.352], [1.529, 9.36, 16.712], [1.655, 7.752, 19.144], [1.272, 4.546, 14.174], [7.514, 9.998, 19.763], [7.461, 7.875, 15.949], [4.365, 8.992, 12.245], [7.149, 7.961, 18.25], [1.484, 4.95, 19.276], [9.313, 6.301, 11.987], [0.549, 3.092, 18.24], [6.208, 8.389, 12.366], [6.617, 2.9, 17.361], [0.166, 3.823, 16.075], [5.67, 6.612, 11.543], [3.278, 7.778, 15.248], [9.283, 6.258, 16.482], [4.646, 3.205, 13.738], [7.938, 3.843, 16.204]]}, "notes_on_the_results": {"known_limit": "Where our DFT code holds a lanthanide's 4f shell in the core, it uses pslibrary's PAW files with an added f projector. That projector was set by agreement with VASP, so a repeat in VASP isn't wholly independent. "}, "run_times": ["melt and quench of 2 cells with the learned potential PET-MAD, 64 runs (165 atoms): 3,005 to 5,240 s each on 4 vCPUs (AMD EPYC).", "r²SCAN relaxation in our DFT code, 128 runs (165 atoms): 149 to 958 s each on 16 vCPUs (AMD EPYC, Intel Xeon).", "HSE06 single point in our DFT code, 4 runs (165 atoms): 611 to 1,019 s each on 16 vCPUs (AMD EPYC, Intel Xeon)."]}